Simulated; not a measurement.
{"formula": "Y3Si5ON9", "space_group": "Pbcm", "property": "electronic permittivity and Born charges", "method": {"name": "HSE06 perturbation theory, with the ions held, on the structure from r²SCAN", "program": "dft", "known_error": "In our tests of HSE06 on 19 crystals without moments, the electronic permittivity was typically 2% from the measured one, and at worst 35% too low."}, "notes": ["The indices and the reflectance, at normal incidence, hold well below the gap and above the vibrations, and the polarisability is by Clausius and Mossotti's relation. A single permittivity is a mean over directions, and the single index and the reflectance follow from the mean electronic permittivity. The principal indices are listed lowest first, and the birefringence is their spread.", "Tensors have x along a and y in the plane of a and b, and a Born tensor is that of the atom at its site's listed position, with a row for each direction of the field. An element's sites are numbered in the structure's order.", "The structure's stability wasn't tested in HSE06.", "The remaining notes are on the crystal's structure and ground state.", "The gap in r²SCAN is typically 20 to 30% too narrow, by our tests."], "caution": "Some of these results are doubtful; see the notes after them.", "structure": {"cell": {"a": 4.974, "b": 16.15, "c": 10.664}, "sites": [["Y", "4d", 0.2961, 0.204, 0.25], ["Y", "8e", 0.3375, 0.0999, 0.5713], ["Si", "4c", 0.8176, 0.25, 0], ["Si", "4d", 0.2511, 0.83, 0.25], ["Si", "4d", 0.3901, 0.027, 0.25], ["Si", "8e", 0.1042, 0.5762, 0.1037], ["O", "4d", 0.0818, 0.3329, 0.25], ["N", "4a", 0, 0, 0], ["N", "4d", 0.0588, 0.0629, 0.25], ["N", "4d", 0.404, 0.9242, 0.25], ["N", "8e", 0.0231, 0.1706, 0.056], ["N", "8e", 0.3895, 0.7176, 0.621], ["N", "8e", 0.4471, 0.5676, 0.1203]], "relaxed_in": "r²SCAN", "starting_structure": "a measured one from the Crystallography Open Database"}, "values": {"electronic_permittivity": 4.49, "refractive_index": 2.12, "principal_refractive_indices": [2.105, 2.118, 2.132], "birefringence": 0.026, "reflectance_below_the_gap": 0.129, "electronic_polarisability_Å3_per_formula_unit": 27.5, "electronic_permittivity_tensor": [[4.43, 0, 0], [0, 4.54, 0], [0, 0, 4.49]], "born_charges_e": [{"site": "Y1", "mean": 3.73, "tensor": [[3.52, 0.18, 0], [0.4, 4.17, 0], [0, 0, 3.51]]}, {"site": "Y2", "mean": 3.69, "tensor": [[3.59, 0.11, 0.33], [0.14, 3.61, 0.33], [0.51, 0.15, 3.88]]}, {"site": "Si1", "mean": 3.5, "tensor": [[3.36, 0, 0], [0, 3.71, -0.12], [0, 0.05, 3.42]]}, {"site": "Si2", "mean": 3.11, "tensor": [[3.22, 0.31, 0], [0.28, 3.05, 0], [0, 0, 3.08]]}, {"site": "Si3", "mean": 3.2, "tensor": [[3.2, -0.07, 0], [-0.02, 3.12, 0], [0, 0, 3.3]]}, {"site": "Si4", "mean": 3.18, "tensor": [[3.32, -0.13, -0.06], [-0.12, 3.03, 0.32], [0.14, 0.27, 3.18]]}, {"site": "O", "mean": -2.35, "tensor": [[-2.98, 0.07, 0], [0.12, -2.09, 0], [0, 0, -1.98]]}, {"site": "N1", "mean": -2.93, "tensor": [[-2.64, -0.18, 0.59], [-0.05, -3.43, -0.84], [0.8, -0.89, -2.72]]}, {"site": "N2", "mean": -2.69, "tensor": [[-3.0, 0.05, 0], [0.25, -1.98, 0], [0, 0, -3.1]]}, {"site": "N3", "mean": -2.79, "tensor": [[-2.07, -0.23, 0], [-0.37, -3.58, 0], [0, 0, -2.73]]}, {"site": "N4", "mean": -2.76, "tensor": [[-2.57, 0.44, -0.18], [0.33, -3.2, 0.17], [-0.06, 0.09, -2.5]]}, {"site": "N5", "mean": -2.76, "tensor": [[-2.53, 0.24, -0.46], [0.12, -2.69, 0.18], [-0.34, 0.09, -3.07]]}, {"site": "N6", "mean": -2.74, "tensor": [[-3.11, -0.06, -0.21], [0.03, -2.23, 0.26], [-0.34, 0.18, -2.88]]}]}, "ground_state": {"method": "r²SCAN", "program": "dft", "energy_above_hull_meV_per_atom": 0, "magnetic_order": "none"}, "notes_on_the_results": {"notes": ["Those differ slightly, which adds to the error of any difference between the runs, and can by itself fail a check.", "The field's k-mesh was a little too coarse. So HSE06's response is corrected by two thirds of the change that r²SCAN shows from that mesh to a converged one, since HSE06's electronic permittivity changed by about that share in our tests. Uncorrected, the mean electronic permittivity is 4.46."]}, "run_times": {"this_property": ["HSE06 single point (72 atoms, 4 k-points): 43 s on 16 vCPUs (AMD EPYC).", "HSE06 DFPT permittivity and Born charges with their ground state (72 atoms, 4 k-points): 21 min on 32 vCPUs (AMD EPYC).", "r²SCAN DFPT permittivity and Born charges with their ground state (72 atoms, 4 k-points): 3.1 min on 16 vCPUs (AMD EPYC).", "r²SCAN DFPT permittivity and Born charges with their ground state (72 atoms, 16 k-points, further k-points of its own for the field's response): 78 s on 16 vCPUs (AMD EPYC).", "Together these used 13 vCPU-hours."]}}